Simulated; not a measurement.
{"formula": "Y4FeSb", "space_group": "C2/c", "property": "altermagnetism and spin splitting", "method": {"name": "r²SCAN", "program": "dft", "known_error": "Its classing of a given order agreed with a second analysis for all 137 antiferromagnets in our tests, so it is as sure as the calculated order and structure."}, "notes": ["The values leave out spin–orbit coupling.", "The remaining notes are on the crystal's structure and ground state.", "r²SCAN puts the magnetic metals Cr, Fe and Co too low in energy beside many of their compounds, so one that has been made can seem unstable, most of all where that element is among its competing phases.", "r²SCAN can give a metal moments that are too large, or that the real one lacks, and can choose the wrong order."], "values": {"is_altermagnet": false, "largest_spin_moment_within_a_sphere_μB": 2.54}, "structure": {"cell": {"a": 8.991, "b": 13.46, "c": 6.124, "beta": 116.49}, "sites": [["Y", "8f", 0.1131, 0.1742, 0.0755], ["Y", "8f", 0.2181, 0.4295, 0.3257], ["Fe", "4e", 0, 0.9994, 0.25], ["Sb", "4e", 0, 0.6259, 0.25]], "relaxed_in": "r²SCAN", "starting_structure": "a calculated one from the Alexandria database"}, "ground_state": {"method": "r²SCAN", "program": "dft", "energy_above_hull_meV_per_atom": 104, "magnetic_order": "antiferromagnetic"}, "notes_on_the_results": {"notes": ["In the calculated order, spins are parallel out to 6.12 Å, and opposed in all of the Fe–Fe pairs at 7.90 Å and in all at 7.92 Å. The real crystal's pattern can be another.", "It isn't an altermagnet, since a translation takes one spin's atoms to the other's, which makes the two spins' bands the same at every k-point. None of the orders that were searched is one."]}}